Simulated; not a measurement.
{"formula": "SrRuO4", "space_group": "I4_1/a", "property": "lattice thermal conductivity", "of": {"temperature_K": 600}, "method": {"name": "the phonons' Boltzmann equation with three-phonon, four-phonon and isotope scattering but none by spins, and wave-like tunnelling between branches, on forces from r²SCAN", "program": "Our DFT code, phono3py 4.13 and FourPhonon 1.3, with our own scripts for the force constants", "known_error": "In our tests near 300 K, some in PBEsol, crystals that were too anharmonic for this method or had imaginary modes came out at 0.3 to 4 times the measured value."}, "notes": ["The crystal is taken as perfectly ordered, and any mixing of its elements on one kind of site, as in a solid solution, would usually lower the conductivity, and greatly if their masses differ widely.", "Wavevectors q are in the reciprocal axes of the conventional cell.", "The remaining notes are on the crystal's structure and ground state.", "r²SCAN can choose the wrong magnetic order, or give one to a crystal that really has none."], "caution": "Some of these results are doubtful; see the notes after them.", "values": {"conductivity_W_per_m_K": null}, "structure": {"origin_choice": 2, "cell": {"a": 5.379, "c": 12.095}, "sites": [["Sr", "4a", 0, 0.25, 0.125], ["Ru", "4b", 0, 0.25, 0.625], ["O", "16f", 0.1367, 0.0101, 0.7052]], "relaxed_in": "r²SCAN", "starting_structure": "a calculated one from the Open Quantum Materials Database"}, "ground_state": {"method": "r²SCAN", "program": "our DFT code", "energy_above_hull_meV_per_atom": 0, "magnetic_order": "antiferromagnetic"}, "notes_on_the_results": {"notes": ["The conductivity isn't settled, since at 600 K the calculated widths of its phonons are on average 9.6% of their frequencies, and we trust this perturbation theory only up to 8%. The fitted force constants give no imaginary phonon.", "The solution itself came to 1.17 W/(m K), as a mean over directions. That and the figures below may be far off, and count as no values. In our tests, crystals that were too anharmonic mostly came out at 0.4 to 0.9 times their measured conductivities, but CuI at 4 times. The force constants were fitted to the forces in 58 randomly displaced supercells, with Born charges found by perturbation theory in our DFT code with PBEsol+U, on the crystal as relaxed in that, with a U of 3.5 eV on Ru.", "By direction, the solution came to 1.21 W/(m K) in the plane of a and b, and 1.08 along c.", "The forces are those of the antiferromagnetic state that was calculated, at 0 K. Its spins then have less symmetry than the crystal, so the fit averages the force constants over their domains, and misses the harmonic forces by 2.1%. Heat that the spins carry is left out, and so is their scattering of phonons. That scattering would lower the lattice's part, above all where the spins are disordered. In our test at 300 K, MnF₂, MnO and MnTe, and NiO and Fe₂O₃ with a U, came out at 0.7 to 1.4 times their measured conductivities, but Cr₂O₃ at 3.4 times.", "The heat capacity is 2.64 MJ/(m³ K). In displacements as large as classical thermal motion's, the cubic forces are 26% of the harmonic ones. The strongest bonds set that figure, which says little of a loosely held atom. Over all the modes, most of which carry little heat, the phonons' widths are on average 9.6% of their frequencies. Four-phonon collisions make 18% of the scattering of those that carry the heat.", "Half of the heat is carried by phonons below 53 cm⁻¹, and nine tenths below 234, in a spectrum that reaches 844 and whose widest gap runs from 371 to 748. Half is carried by free paths of over 3.0 nm, in modes that hold 1.2% of the heat capacity. Half is carried by phonons that are faster than 2.2 km/s, and half by those that live longer than 1.3 ps. These medians follow whichever modes still carry the heat, so more scattering can raise them.", "By frequency, in steps of 50 cm⁻¹ from zero, the shares of the heat are 47, 23, 12, 4, 4, 2 and 3%, with 4% above 350. By branch, counted from the lowest at each wavevector, the first 6 carry 19, 25, 21, 3, 2 and 3%, and the other 30 together 28%.", "These are the 8 modes with the largest shares of the heat on this mesh of 810 wavevectors, each with its number of equivalent wavevectors, its frequency, speed and lifetime, and their joint share: branch 2 at q = (1/9, 0, 0), ×4, 19 cm⁻¹, 3.8 km/s, 10 ps, 5.5%; branch 3 at q = (1/9, 0, 0), ×4, 34 cm⁻¹, 5.1 km/s, 5.5 ps, 5.2%; branch 3 at q = (1/9, 0, 1/5), ×8, 41 cm⁻¹, 4.6 km/s, 2.7 ps, 3.3%; branch 2 at q = (1/9, 0, 1/5), ×8, 25 cm⁻¹, 2.9 km/s, 6.3 ps, 3.0%; branch 3 at q = (0, 0, 1/5), ×2, 25 cm⁻¹, 4.5 km/s, 8.8 ps, 2.4%; branch 1 at q = (1/9, 0, 1/5), ×8, 19 cm⁻¹, 2.2 km/s, 7.9 ps, 2.3%; branch 1 at q = (1/9, 1/9, 0), ×4, 20 cm⁻¹, 3.1 km/s, 6.5 ps, 1.9%; branch 2 at q = (1/9, 1/9, 1/5), ×8, 28 cm⁻¹, 2.7 km/s, 4.6 ps, 1.7%. The modes nearest Γ also stand for the longer waves that the mesh misses, so their shares, and those of the lowest frequencies, depend on the mesh. The four-phonon rates are sampled at random, so the lifetime and share of a mode that is scattered mostly that way can be far off.", "It would be 27% higher without four-phonon scattering, the same with one isotope of each element, and 1% lower by relaxation times, which treat every collision as resisting the flow. Tunnelling between modes gives 45% of it, or 0.52 W/(m K), which is left out of the shares of the heat above. Our own correction for the longest sound waves, which phono3py's mesh samples poorly, gives 7% of the conductivity. In grains of 100 nm, whose walls scatter every phonon, it is 1.11 W/(m K), or 95% as much. Of the heat in those grains, tunnelling aside, half is carried below 57 cm⁻¹ and nine tenths below 248, and the lowest three branches carry 60%. With the bulk crystal's tunnelling, the conductivity within such a grain is 1.15 W/(m K) along a, 1.15 along b and 1.04 along c. Tunnelling isn't calculated again for the mean values without four-phonon scattering, with one isotope of each element and in grains, but is held at 0.52 W/(m K).", "By the fitted force constants, the lowest optical mode at Γ is 77 cm⁻¹, moving the atoms mostly along c, with 69% of its kinetic energy on Ru, 19% on O and 13% on Sr; and the lowest mode of the waves that double the cell, at the zone-boundary point q = (0, 0, 1), is 50 cm⁻¹, moving the atoms mostly perpendicular to c, with 42% of its kinetic energy on Ru, 29% on O and 29% on Sr.", "At 600 K its phonons are strongly damped. Heat then also shifts their frequencies, which is left out, and can change the value by a third or more.", "A separate calculation of its harmonic spectrum, by frozen waves, found no imaginary mode at its own wavevectors.", "The remaining notes are on the crystal's structure and ground state.", "An estimate puts this formula's other structure higher. It rests on a stored DFT result in VASP's r²SCAN, shifted by a fit to the scale of our DFT code's r²SCAN. Only the shift depends on a structure that a learned potential relaxed.", "Without a U, the gap in r²SCAN of a compound with moments on an open d shell can be several times too narrow.", "The ground state leaves out spin–orbit coupling, which is strong on Ru, and can change or remove the moments, and with them the order and any gap."]}, "run_times": {"this_property": ["Drawing of randomly displaced supercells: 3 s on 4 vCPUs (AMD EPYC).", "Our DFT code, r²SCAN single point, 62 runs (spin-polarised): from 27 s (72 atoms, 2×2×2 k-mesh) to 2.5 min (120 atoms, 16 k-points) on 16 vCPUs (AMD EPYC), summing to 65 min.", "Our DFT code, PBEsol+U single point, 6 runs (24 atoms, spin-polarised): from 7 s (36 k-points) to 38 s (192 k-points) on 16 vCPUs, summing to 1.7 min.", "Our DFT code, PBEsol+U single point, 2 runs (24 atoms, 3×3×3 k-mesh, spin-polarised, light settings): 10 to 15 s each on 4 vCPUs (AMD EPYC).", "Our DFT code, PBEsol+U search for the lowest filling of the orbitals, 3 runs (24 atoms, 8 k-points, spin-polarised, light settings): 7 to 24 s each on 4 vCPUs (AMD EPYC), summing to 38 s.", "Our DFT code, PBEsol+U relaxation, 2 runs (24 atoms, 60 k-points, spin-polarised): 18 s (5 steps) and 25 s (7 steps) on 16 vCPUs.", "Our DFT code, PBEsol+U single point with band energies, 2 runs (24 atoms, 120 k-points, spin-polarised): 21 s (bands at 36 k-points) and 42 s (bands at 202 k-points) on 16 vCPUs (AMD EPYC).", "Our DFT code, PBEsol+U DFPT permittivity and Born charges with their ground state (24 atoms, 64 k-points, 64-point k-mesh for the field's response in a reduced basis, spin-polarised): 6.6 min on 16 vCPUs (AMD EPYC).", "phono3py and FourPhonon, phonon Boltzmann transport with three-phonon scattering and randomly sampled four-phonon processes, after a fit of force constants to given forces (12 atoms, 810 three-phonon q-points): 5.4 min on 16 vCPUs (Intel Xeon).", "Together these used 22 vCPU-hours."]}}